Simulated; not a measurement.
{"series": "Crystals in Immm with 4 Cu, 2+2 Si and 1+2 X in the primitive cell: Hall coefficients", "what_changes": "the element X, and at times its site or the structure's type", "about": "These values are gathered from the members' own records, and the series may have further members that aren't given here. A pair of members is compared in the methods that have both. The methods disagree on it if two put it in opposite orders, each by more than any stated margin, and it's otherwise too close to tell if one is within that margin. Signs are counted likewise. A percentage is null where the mean size is within the margin. Agreement between methods doesn't show that they're right.", "quantities": [{"quantity": "the mean weak-field Hall coefficient at 295 K, for equal mean free paths, in 1e-10 m³/C", "methods_and_checks": ["Plane-wave PAW DFT, on perfect crystals at zero pressure, some of which may really be disordered, or stable only at another pressure or temperature. The main method is r²SCAN. Every method takes the main one's 0 K lattice. The transport is semiclassical, and the scattering isn't calculated: all states are assumed to have equal paths. The mean is a third of the Hall tensor's trace, and is negative for electrons. Our Hall coefficients missed their lab check, which was fixed beforehand for equal paths. In 15 nonmagnetic compounds at room temperature, two of them silicides and none an aluminide, the main method's differed from the measured ones by a median 59%, with one sign wrong, and 5 of 14 elements' signs were wrong too. For equal times the compounds' differed by 57%, with no sign wrong. With the phonons' own scattering they differed by 39%, with no sign wrong, in the 14 that gave a value. Most of the measurements are of films or were read off figures, and three doubtful ones were left out. Other studies of three of our worst misses, which we looked for only afterwards, differ from those used by up to tenfold and lie nearer to ours, so these figures may overstate our errors up to twofold."], "members": [{"member": "Sc3Cu4Si4 (Immm)", "note": "For a field along at least one axis, the Hall coefficient's sign depends on the scattering. In r²SCAN its ρλ differs 2.3-fold between directions, so a polycrystal's Hall coefficient can lie far from this mean.", "r²SCAN": 7.14, "PBEsol": 7.83, "LAK": 7.55, "HSE06": 8.13}, {"member": "Y3Cu4Si4 (Immm)", "note": "In r²SCAN its ρλ differs 2.3-fold between directions, so a polycrystal's Hall coefficient can lie far from this mean.", "r²SCAN": 8.07, "PBEsol": 7.84, "LAK": 7.91, "HSE06": 7.16, "r²SCAN with spin–orbit coupling": 8.05}, {"member": "Zr3Cu4Si4 (Immm)", "note": "In HSE06 the program warned of a possible lower state, with a gap or unpaired spins, though true metals can get that warning too. None was searched for.", "r²SCAN": 2.55, "PBEsol": 2.67, "LAK": 2.54, "HSE06": 2.66, "r²SCAN with spin–orbit coupling": 2.64}, {"member": "Lu3Cu4Si4 (Immm)", "note": "For a field along at least one axis, the Hall coefficient's sign depends on the scattering. In r²SCAN its ρλ differs 2.3-fold between directions, so a polycrystal's Hall coefficient can lie far from this mean.", "r²SCAN": 7.17, "PBEsol": 8.24, "LAK": 6.87, "HSE06": 6.12, "r²SCAN with spin–orbit coupling": 7.3}, {"member": "Hf3Cu4Si4 (Immm)", "note": "In HSE06 the program warned of a possible lower state, with a gap or unpaired spins, though true metals can get that warning too. None was searched for.", "r²SCAN": 2.43, "PBEsol": 2.47, "LAK": 2.43, "HSE06": 2.44, "r²SCAN with spin–orbit coupling": 2.61}], "agreement": {"margin": 0.05, "all methods": {"on_each_member's_sign": {"agree": 5, "disagree": 0}, "on_each_pair's_order": {"agree": 6, "disagree": 3, "too_close_to_tell": 1}}, "PBEsol against r²SCAN": {"on_each_member's_sign": {"agree": 5, "disagree": 0}, "on_each_pair's_order": {"agree": 7, "disagree": 1, "too_close_to_tell": 2}, "mean_difference": 0.338, "mean_absolute_difference_as_percent_of_the_mean_size": 7.9, "mean_absolute_difference_in_changes_between_members_as_percent_of_their_mean_size": 20.4}, "LAK against r²SCAN": {"on_each_member's_sign": {"agree": 5, "disagree": 0}, "on_each_pair's_order": {"agree": 9, "disagree": 0, "too_close_to_tell": 1}, "mean_difference": -0.012, "mean_absolute_difference_as_percent_of_the_mean_size": 3.2, "mean_absolute_difference_in_changes_between_members_as_percent_of_their_mean_size": 9.9}, "HSE06 against r²SCAN": {"on_each_member's_sign": {"agree": 5, "disagree": 0}, "on_each_pair's_order": {"agree": 8, "disagree": 1, "too_close_to_tell": 1}, "mean_difference": -0.17, "mean_absolute_difference_as_percent_of_the_mean_size": 11.2, "mean_absolute_difference_in_changes_between_members_as_percent_of_their_mean_size": 32.1}, "r²SCAN with spin–orbit coupling against r²SCAN": {"on_each_member's_sign": {"agree": 4, "disagree": 0}, "on_each_pair's_order": {"agree": 5, "disagree": 0, "too_close_to_tell": 1}, "mean_difference": 0.095, "mean_absolute_difference_as_percent_of_the_mean_size": 2.1, "mean_absolute_difference_in_changes_between_members_as_percent_of_their_mean_size": 3.0}}}, {"quantity": "the mean weak-field Hall coefficient at 295 K, for equal relaxation times, in 1e-10 m³/C", "methods_and_checks": ["Plane-wave PAW DFT, on perfect crystals at zero pressure, some of which may really be disordered, or stable only at another pressure or temperature. The main method is r²SCAN. Every method takes the main one's 0 K lattice. The transport is semiclassical, and the scattering isn't calculated: all states are assumed to have equal times. The mean is a third of the Hall tensor's trace, and is negative for electrons. Our Hall coefficients missed their lab check, which was fixed beforehand for equal paths. In 15 nonmagnetic compounds at room temperature, two of them silicides and none an aluminide, the main method's differed from the measured ones by a median 59%, with one sign wrong, and 5 of 14 elements' signs were wrong too. For equal times the compounds' differed by 57%, with no sign wrong. With the phonons' own scattering they differed by 39%, with no sign wrong, in the 14 that gave a value. Most of the measurements are of films or were read off figures, and three doubtful ones were left out. Other studies of three of our worst misses, which we looked for only afterwards, differ from those used by up to tenfold and lie nearer to ours, so these figures may overstate our errors up to twofold."], "members": [{"member": "Sc3Cu4Si4 (Immm)", "note": "For a field along at least one axis, the Hall coefficient's sign depends on the scattering. In r²SCAN its ρλ differs 2.3-fold between directions, so a polycrystal's Hall coefficient can lie far from this mean.", "r²SCAN": 3.98, "PBEsol": 4.39, "LAK": 4.4, "HSE06": 4.88}, {"member": "Y3Cu4Si4 (Immm)", "note": "In r²SCAN its ρλ differs 2.3-fold between directions, so a polycrystal's Hall coefficient can lie far from this mean.", "r²SCAN": 4.73, "PBEsol": 4.9, "LAK": 4.92, "HSE06": 5.19, "r²SCAN with spin–orbit coupling": 4.77}, {"member": "Zr3Cu4Si4 (Immm)", "note": "In HSE06 the program warned of a possible lower state, with a gap or unpaired spins, though true metals can get that warning too. None was searched for.", "r²SCAN": 3.81, "PBEsol": 3.8, "LAK": 3.86, "HSE06": 4.34, "r²SCAN with spin–orbit coupling": 3.82}, {"member": "Lu3Cu4Si4 (Immm)", "note": "For a field along at least one axis, the Hall coefficient's sign depends on the scattering. In r²SCAN its ρλ differs 2.3-fold between directions, so a polycrystal's Hall coefficient can lie far from this mean.", "r²SCAN": 4.5, "PBEsol": 4.84, "LAK": 4.79, "HSE06": 4.96, "r²SCAN with spin–orbit coupling": 4.65}, {"member": "Hf3Cu4Si4 (Immm)", "note": "In HSE06 the program warned of a possible lower state, with a gap or unpaired spins, though true metals can get that warning too. None was searched for.", "r²SCAN": 3.61, "PBEsol": 3.56, "LAK": 3.65, "HSE06": 3.79, "r²SCAN with spin–orbit coupling": 3.25}], "agreement": {"margin": 0.05, "all methods": {"on_each_member's_sign": {"agree": 5, "disagree": 0}, "on_each_pair's_order": {"agree": 10, "disagree": 0}}, "PBEsol against r²SCAN": {"on_each_member's_sign": {"agree": 5, "disagree": 0}, "on_each_pair's_order": {"agree": 10, "disagree": 0}, "mean_difference": 0.172, "mean_absolute_difference_as_percent_of_the_mean_size": 4.8, "mean_absolute_difference_in_changes_between_members_as_percent_of_their_mean_size": 43.3}, "LAK against r²SCAN": {"on_each_member's_sign": {"agree": 5, "disagree": 0}, "on_each_pair's_order": {"agree": 10, "disagree": 0}, "mean_difference": 0.198, "mean_absolute_difference_as_percent_of_the_mean_size": 4.8, "mean_absolute_difference_in_changes_between_members_as_percent_of_their_mean_size": 34.1}, "HSE06 against r²SCAN": {"on_each_member's_sign": {"agree": 5, "disagree": 0}, "on_each_pair's_order": {"agree": 10, "disagree": 0}, "mean_difference": 0.506, "mean_absolute_difference_as_percent_of_the_mean_size": 12.3, "mean_absolute_difference_in_changes_between_members_as_percent_of_their_mean_size": 51.5}, "r²SCAN with spin–orbit coupling against r²SCAN": {"on_each_member's_sign": {"agree": 4, "disagree": 0}, "on_each_pair's_order": {"agree": 6, "disagree": 0}, "mean_difference": -0.04, "mean_absolute_difference_as_percent_of_the_mean_size": 3.4, "mean_absolute_difference_in_changes_between_members_as_percent_of_their_mean_size": 38.5}}}, {"quantity": "the transverse magnetoresistance at 295 K, in 10 T and for a path of 10 nm, in %", "methods_and_checks": ["Plane-wave PAW DFT, on perfect crystals at zero pressure, some of which may really be disordered, or stable only at another pressure or temperature. The main method is r²SCAN. Every method takes the main one's 0 K lattice. The transport is semiclassical, and the scattering isn't calculated: all states are assumed to have equal paths. It's a mean over three axes at right angles, and has no lab check."], "members": [{"member": "Sc3Cu4Si4 (Immm)", "r²SCAN": 1.2, "PBEsol": 1.1, "LAK": 1.1, "HSE06": 1.1}, {"member": "Y3Cu4Si4 (Immm)", "r²SCAN": 1.3, "PBEsol": 1.4, "LAK": 1.3, "HSE06": 1.3, "r²SCAN with spin–orbit coupling": 1.3}, {"member": "Zr3Cu4Si4 (Immm)", "note": "In HSE06 the program warned of a possible lower state, with a gap or unpaired spins, though true metals can get that warning too. None was searched for.", "r²SCAN": 1.6, "PBEsol": 1.6, "LAK": 1.6, "HSE06": 1.6, "r²SCAN with spin–orbit coupling": 1.5}, {"member": "Lu3Cu4Si4 (Immm)", "r²SCAN": 1.4, "PBEsol": 1.3, "LAK": 1.4, "HSE06": 1.4, "r²SCAN with spin–orbit coupling": 1.3}, {"member": "Hf3Cu4Si4 (Immm)", "note": "In HSE06 the program warned of a possible lower state, with a gap or unpaired spins, though true metals can get that warning too. None was searched for.", "r²SCAN": 1.6, "PBEsol": 1.7, "LAK": 1.6, "HSE06": 1.6, "r²SCAN with spin–orbit coupling": 1.3}], "agreement": {"margin": 0.01, "all methods": {"on_each_member's_sign": {"agree": 5, "disagree": 0}, "on_each_pair's_order": {"agree": 6, "disagree": 2, "too_close_to_tell": 2}}, "PBEsol against r²SCAN": {"on_each_member's_sign": {"agree": 5, "disagree": 0}, "on_each_pair's_order": {"agree": 8, "disagree": 1, "too_close_to_tell": 1}, "mean_difference": 0.0, "mean_absolute_difference_as_percent_of_the_mean_size": 5.6, "mean_absolute_difference_in_changes_between_members_as_percent_of_their_mean_size": 54.5}, "LAK against r²SCAN": {"on_each_member's_sign": {"agree": 5, "disagree": 0}, "on_each_pair's_order": {"agree": 9, "disagree": 0, "too_close_to_tell": 1}, "mean_difference": -0.02, "mean_absolute_difference_as_percent_of_the_mean_size": 1.4, "mean_absolute_difference_in_changes_between_members_as_percent_of_their_mean_size": 18.2}, "HSE06 against r²SCAN": {"on_each_member's_sign": {"agree": 5, "disagree": 0}, "on_each_pair's_order": {"agree": 9, "disagree": 0, "too_close_to_tell": 1}, "mean_difference": -0.02, "mean_absolute_difference_as_percent_of_the_mean_size": 1.4, "mean_absolute_difference_in_changes_between_members_as_percent_of_their_mean_size": 18.2}, "r²SCAN with spin–orbit coupling against r²SCAN": {"on_each_member's_sign": {"agree": 4, "disagree": 0}, "on_each_pair's_order": {"agree": 2, "disagree": 0, "too_close_to_tell": 4}, "mean_difference": -0.125, "mean_absolute_difference_as_percent_of_the_mean_size": 8.5, "mean_absolute_difference_in_changes_between_members_as_percent_of_their_mean_size": 81.8}}}]}